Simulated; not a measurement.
{"formula": "MoNi5Cu2", "space_group": "I4/mmm", "property": "plasma frequency and Fermi velocity", "method": {"name": "r²SCAN", "program": "The DFT code and BoltzTraP2 26.3.1", "known_error": "In our tests on 28 metals, its plasma frequencies missed the measured ones by 13% in the median and were mostly too high, most of all in the magnets Fe and FeSn, at 1.7 and 2.6 times the measured."}, "notes": ["BoltzTraP2 interpolated the bands from 525 irreducible k-points. The sums over the Fermi surface are at 300 K, without spin–orbit coupling. The plasma frequency is Drude's, unscreened. All electrons are taken to have one mean free path λ, which isn't calculated. Correlations that make electrons heavier are left out."], "values": {"plasma_frequency_eV": 3.36, "rms_fermi_velocity_1e5_m_per_s": 2.21, "resistivity_times_mean_free_path_1e-16_ohm_m2": 11.2, "lowest_plasma_frequency_eV": 3.28, "highest_plasma_frequency_eV": 3.4, "resistivity_times_mean_free_path_along_best_axis_1e-16_ohm_m2": 11.0, "resistivity_times_mean_free_path_along_worst_axis_1e-16_ohm_m2": 11.6}, "structure": {"cell": {"a": 3.592, "c": 13.963}, "sites": [["Mo", "2a", 0, 0, 0], ["Ni", "2b", 0, 0, 0.5], ["Ni", "8g", 0, 0.5, 0.1243], ["Cu", "4e", 0, 0, 0.2523]], "relaxed_in": "r²SCAN", "starting_structure": "a calculated one from the Alexandria database"}, "ground_state": {"method": "r²SCAN", "program": "dft", "energy_above_hull_meV_per_atom": 36, "magnetic_order": "none"}, "notes_on_the_results": {"notes": ["The plasma frequency is 3.40 eV in the ab plane and 3.28 along c, with a root mean square of 3.36. On their own k-mesh, these sums have 0.99 states per eV and atom at the Fermi level.", "The resistivity times λ is 11.0 × 10⁻¹⁶ Ω m² in the ab plane and 11.6 along c, with a harmonic mean of 11.2."]}, "run_times": {"this_property": ["r²SCAN single point with band energies, 2 runs (8 atoms, 512 k-points): 15 s (bands at 87 k-points) and 21 s (bands at 212 k-points) on 4 vCPUs (AMD EPYC).", "r²SCAN single point with band energies, 3 runs (8 atoms, 512 k-points): from 12 s to 13 s (both of those: bands at 320 k-points) on 16 vCPUs (AMD EPYC), summing to 38 s.", "BoltzTraP2, band interpolation and Boltzmann transport, 3 runs (8 atoms, 8 bands): from 4 s (87 irreducible k-points) to 8 s (525 irreducible k-points) on 4 vCPUs (AMD EPYC), summing to 17 s.", "Together these used 14 vCPU-minutes."]}}